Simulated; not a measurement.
{"formula": "Ba2AcAg5Se6", "space_group": "C2/m", "property": "relaxed structure and formation energy", "method": {"name": "r²SCAN+rVV10", "program": "dft", "known_error": "On compounds with a large volume per atom in our tests, it missed measured formation enthalpies by 0.06 eV per atom and volumes by 1.7% on average."}, "notes": ["A learned potential took the relaxation's first steps, and DFT finished it. No distortion of lower symmetry was looked for, except any that an order of spins or orbitals brings, so the crystal may be unstable against one.", "The values with spin–orbit coupling rest on a further run, with no atom moved. All the others leave it out.", "The hull is built from a list of measured and predicted phases of these elements, in the same method. Most of those were relaxed by a learned potential and then loosely by DFT, which in a few left the potential's cell as it was.", "In our tests the cohesive energies of 22 transition metals missed by 0.4 eV per atom on average, and a compound carries its elements' errors in proportion.", "A label such as Ag1 counts that element's sites, in the structure's order.", "The formation energy is relative to fcc Ag, bcc Ba, fcc Ac and trigonal Se.", "Our list of phases has no other structure of this formula, so none was compared.", "Actinium has no stable isotope, so this crystal is radioactive.", "r²SCAN+rVV10 puts Cu's and Ag's filled d levels too high, so such a compound's gap is typically 0.6 to 1.1 eV too narrow, and can close."], "values": {"formation_energy_eV_per_atom": -1.206, "energy_above_hull_meV_per_atom": 0, "cohesive_energy_eV_per_atom": 4.09, "band_gap_eV": 1.59, "gap_is_direct": true, "least_direct_gap_eV": 1.59, "density_g_per_cm3": 6.79, "volume_Å3_per_atom": 26.46, "magnetic_order": "none", "formation_energy_with_spin_orbit_eV_per_atom": -1.203, "band_gap_with_spin_orbit_eV": 1.57, "least_direct_gap_with_spin_orbit_eV": 1.57, "dimensions_of_bonding": 3, "is_polar": false, "nearest_neighbours_Å": {"Ag–Se": 2.53, "Ac–Se": 3.07, "Ba–Se": 3.31}, "neighbours": {"Ag1": "2 Se at 2.53 Å (180° apart) and 6 Ag (2 at 2.91 and 4 at 2.96 Å)", "Ag2": "4 Se (2 at 2.70, 1 at 2.71 and 1 at 2.74 Å), 1 Ag at 2.91 Å and 2 Ac at 3.68 Å [AgSe₄ tetrahedron, angles 97 to 115°]", "Ag3": "4 Se (1 at 2.63, 2 at 2.67 and 1 at 3.07 Å) and 2 Ag at 2.96 Å [AgSe₄, with angles of 89, 90, 113 and 123°]", "Ba": "7 Se at 3.31 to 3.43 Å", "Ac": "6 Se (2 at 3.07 and 4 at 3.10 Å) and 4 Ag at 3.68 Å [AcSe₆ octahedron]", "Se1": "1 Ag at 2.71 Å, 2 Ac at 3.10 Å and 3 Ba (2 at 3.37 and 1 at 3.43 Å)", "Se2": "5 Ag (4 at 2.53 to 2.74 and 1 at 3.07 Å) and 2 Ba at 3.33 Å", "Se3": "3 Ag (1 at 2.63 and 2 at 2.70 Å), 1 Ac at 3.07 Å and 2 Ba at 3.31 Å"}, "shortest_distances_of_other_pairs_Å": {"Ag–Ba": 3.91}, "lowest_mixture_of_other_formulas": [{"formula": "BaAcAgSe3", "space_group": "Cmcm", "share_of_atoms": 0.429, "formation_energy_eV_per_atom": -1.858, "structure_is_by_analogy": true}, {"formula": "BaAg8Se5", "space_group": "P2_1/m", "share_of_atoms": 0.333, "formation_energy_eV_per_atom": -0.454, "structure_is_by_analogy": true}, {"formula": "BaAg2Se2", "space_group": "Pnma", "share_of_atoms": 0.238, "formation_energy_eV_per_atom": -1.047, "structure_is_by_analogy": true}], "energy_above_that_mixture_meV_per_atom": -9}, "structure": {"cell": {"a": 14.365, "b": 4.461, "c": 11.576, "beta": 92.89}, "sites": [["Ag", "2a", 0, 0, 0], ["Ag", "4i", 0.0261, 0, 0.2513], ["Ag", "4i", 0.3672, 0, 0.0284], ["Ba", "4i", 0.2469, 0, 0.7174], ["Ac", "2d", 0, 0.5, 0.5], ["Se", "4i", 0.1412, 0, 0.4446], ["Se", "4i", 0.1628, 0, 0.0948], ["Se", "4i", 0.4196, 0, 0.2492]], "relaxed_in": "r²SCAN+rVV10", "before_relaxation": {"source": "a guess, made by putting other elements into another crystal's structure, and relaxing or resizing it with learned potentials", "space_group": "C2/m", "cell": {"a": 14.594, "b": 4.449, "c": 11.686, "beta": 93.94}, "sites": [["Ag", "2a", 0, 0, 0], ["Ag", "4i", 0.0222, 0, 0.2497], ["Ag", "4i", 0.3582, 0, 0.0294], ["Ba", "4i", 0.2473, 0, 0.7099], ["Ac", "2d", 0, 0.5, 0.5], ["Se", "4i", 0.1397, 0, 0.4434], ["Se", "4i", 0.1608, 0, 0.0995], ["Se", "4i", 0.4158, 0, 0.2482]]}}, "notes_on_the_results": {"notes": ["Through its 2 Se, Ag1 shares corners with 8 Ag (Ag–Se–Ag 67 to 140°) and 4 Ba. Through its 4 Se, Ag2 shares edges with 3 Ba and 2 Ac, and corners with 8 Ag (Ag–Se–Ag 67 to 153°) and 3 Ba. Through its 4 Se, Ag3 shares edges with 2 Ag and 3 Ba, and corners with 10 Ag (Ag–Se–Ag 69 to 153°), 2 Ba and 1 Ac. Through its 7 Se, Ba shares faces with 2 Ba, edges with 6 Ag, 2 Ba and 3 Ac, and corners with 7 Ag and 2 Ac. Through its 6 Se, Ac shares edges with 4 Ag, 6 Ba and 2 Ac, and corners with 2 Ag and 4 Ba.", "No moments survive from a start with parallel spins.", "The band gap is direct, at Γ."]}, "run_times": {"relaxation_and_ground_state": ["The learned potential PET-MAD, first guess at the structure, which DFT may not use (14 atoms): 19 s on 4 vCPUs (Intel Xeon).", "r²SCAN+rVV10 single point, 2 runs (14 atoms, 24 k-points): 37 s and 92 s (spin-polarised) on 4 vCPUs (Intel Xeon).", "r²SCAN+rVV10 single point (14 atoms, 108 k-points): 25 s on 16 vCPUs (Intel Xeon).", "r²SCAN+rVV10 relaxation (14 atoms, 24 k-points, 7 steps): 89 s on 16 vCPUs (Intel Xeon).", "r²SCAN+rVV10 single point with band energies (14 atoms, 24 k-points, bands at 78 k-points): 31 s on 16 vCPUs (Intel Xeon).", "r²SCAN+rVV10 single point with band energies (14 atoms, 24 k-points, bands at 16 k-points): 43 s on 4 vCPUs (Intel Xeon).", "r²SCAN+rVV10+SOC single point with band energies (14 atoms, 24 k-points, bands at 10 k-points): 2.2 min on 16 vCPUs (Intel Xeon).", "Together these used 87 vCPU-minutes."]}}